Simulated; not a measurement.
{"formula": "Ba6Au3P", "space_group": "P2_1/c", "property": "plasma frequency and Fermi velocity", "method": {"name": "r²SCAN", "program": "The DFT code and BoltzTraP2 26.3.1", "known_error": "In our tests on 28 metals, its plasma frequencies missed the measured ones by 13% in the median and were mostly too high, most of all in the magnets Fe and FeSn, at 1.7 and 2.6 times the measured."}, "notes": ["BoltzTraP2 interpolated the bands from 534 irreducible k-points. The sums over the Fermi surface are at 300 K, without spin–orbit coupling. The plasma frequency is Drude's, unscreened. All electrons are taken to have one mean free path λ, which isn't calculated. Correlations that make electrons heavier are left out."], "values": {"plasma_frequency_eV": 1.19, "rms_fermi_velocity_1e5_m_per_s": 1.94, "resistivity_times_mean_free_path_1e-16_ohm_m2": 75.3, "lowest_plasma_frequency_eV": 1.06, "highest_plasma_frequency_eV": 1.32, "resistivity_times_mean_free_path_along_best_axis_1e-16_ohm_m2": 62.4, "resistivity_times_mean_free_path_along_worst_axis_1e-16_ohm_m2": 95.8}, "structure": {"cell": {"a": 7.97, "b": 8.695, "c": 14.25, "beta": 122.65}, "sites": [["Ba", "4e", 0.1092, 0.1773, 0.426], ["Ba", "4e", 0.2504, 0.6906, 0.423], ["Ba", "4e", 0.4075, 0.0541, 0.2566], ["Au", "2a", 0, 0, 0], ["Au", "4e", 0.1889, 0.1048, 0.7395], ["P", "2d", 0.5, 0, 0.5]], "relaxed_in": "r²SCAN", "starting_structure": "a calculated one from the Alexandria database"}, "ground_state": {"method": "r²SCAN", "program": "dft", "energy_above_hull_meV_per_atom": 61, "magnetic_order": "none"}, "notes_on_the_results": {"notes": ["The plasma frequency is 1.32 eV along [10−1], 1.16 along b and 1.06 at 20° from the normal to the bc plane, with a root mean square of 1.19. On their own k-mesh, these sums have 0.60 states per eV and atom at the Fermi level.", "The resistivity times λ is 62.4 × 10⁻¹⁶ Ω m² at 7° from [10−1], 74.8 along b and 95.8 at 27° from the normal to the bc plane, with a harmonic mean of 75.3."]}, "run_times": {"this_property": ["r²SCAN single point with band energies, 7 runs (20 atoms, 60 k-points): from 19 s (bands at 33 k-points) to 3.4 min (bands at 320 k-points) on 16 vCPUs, summing to 13 min.", "BoltzTraP2, band interpolation and Boltzmann transport, 4 runs (20 atoms): from 3 s (11 bands, 33 irreducible k-points) to 5 s (12 bands, 534 irreducible k-points) on 4 vCPUs (AMD EPYC), summing to 14 s.", "Together these used 3.4 vCPU-hours."]}}